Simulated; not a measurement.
{"formula": "TiAl", "space_group": "P4/mmm", "property": "surface energy and work function", "of": {"face": "(1 0 0)", "terminations": ["Al, with Ti at 1.41 Å beneath it as cut", "Ti, with Al at 1.40 Å beneath it as cut"]}, "method": {"name": "r²SCAN on a slab", "program": "dft"}, "notes": ["The cut breaks 34.9 Ti–Al (2.85 Å), 8.7 Al–Al (2.81 Å) and 8.7 Ti–Ti (2.81 Å) bonds per nm², for the two new faces together.", "The slab's two sides differ, so its energy and stress are their means, and any pair of numbers is in the order of the terminations.", "The slab is bare and stoichiometric. A learned potential (PET-OMat) chose its cut and starting positions, from which r²SCAN relaxed it, with its middle held."], "caution": "Some of these results are doubtful; see the notes after them.", "values": {"mean_surface_energy_J_per_m2": null, "work_function_eV": null}, "structure": {"cell": {"a": 2.81, "c": 4.075}, "sites": [["Ti", "1a", 0, 0, 0], ["Al", "1d", 0.5, 0.5, 0.5]], "relaxed_in": "r²SCAN", "starting_structure": "a calculated one from the Materials Project", "slab": {"atoms": 16, "thickness_A": 11.2, "surface_cell": {"a": 4.95, "b": 4.95, "gamma": 110.8}}}, "ground_state": {"method": "r²SCAN", "program": "dft", "energy_above_hull_meV_per_atom": 0, "magnetic_order": "antiferromagnetic", "kind_of_order_is_decided_in_this_method": false}, "notes_on_the_results": {"notes": ["The slab, or the cell that it's set against, may not have kept the crystal's state of spins and orbitals. So its figures are unreliable, and none is given as a value.", "The remaining notes are on the crystal's structure and ground state.", "The magnetic order is undecided, since the lowest states are too close to rank with confidence. Only some starts reach its moments, and DFT often gives such a metal moments that the real one lacks, so this one's may not be real."], "on_the_method": {"known_error": "None applies, since it gives no value."}}, "run_times": {"this_property": ["The learned potential PET-OMat, first guess at the structure, which DFT may not use (4 atoms): 10 s on 4 vCPUs (AMD EPYC).", "The learned potential PET-OMat, screening and relaxations of candidate slabs, 4 runs (at most 96 atoms): from 22 s (1 face) to 73 s (12 faces) on 16 vCPUs, summing to 2.4 min.", "r²SCAN relaxation in a fixed cell, with its SCF unconverged, 2 runs (spin-polarised, cell with vacuum): 6.8 min (16 atoms, 64 k-points, 2 steps) and 13 min (20 atoms, 56 k-points, 3 steps) on 16 vCPUs.", "r²SCAN relaxation in a fixed cell (20 atoms, 56 k-points, spin-polarised, cell with vacuum, 4 steps): 8.2 min on 32 vCPUs (Intel Xeon).", "r²SCAN relaxation in a fixed cell, 4 runs (spin-polarised, cell with vacuum): from 2.2 min (12 atoms, 100 k-points, 3 steps) to 14 min (32 atoms, 35 k-points, 4 steps) on 16 vCPUs, summing to 37 min.", "r²SCAN single point, 4 runs (spin-polarised): from 63 s (8 atoms, 1,680 k-points) to 12 min (20 atoms, 110 k-points, cell with vacuum) on 16 vCPUs, summing to 19 min.", "r²SCAN single point, 3 runs (4 atoms, spin-polarised): from 85 s (2,904 k-points) to 2.8 min (3,190 k-points) on 4 vCPUs, summing to 5.7 min.", "r²SCAN single point (32 atoms, 70 k-points, spin-polarised, cell with vacuum): 11 min on 32 vCPUs (AMD EPYC).", "Together these used 31 vCPU-hours.", "These runs were for 4 cuts of its faces together."]}}